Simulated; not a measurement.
{"formula": "La10Sn3P3", "space_group": "P-62m", "property": "optical response and colour of a metal", "method": {"name": "r²SCAN", "program": "dft", "known_error": "In our tests on 21 metals, its reflectance near 633 nm missed the measured one by 4 percentage points in the median, but by 19 to 28 in copper, TiN and AuAl₂, and in an earlier test by 38 in VN."}, "notes": ["The spectrum is that of independent particles, without local fields or spin–orbit coupling. The free electrons' damping isn't calculated, but taken as 0.1 eV. The transitions between bands are smeared by 0.1 eV, and their lifetimes, which would smooth peaks and dips, are left out.", "A reflectance is a flat surface's at normal incidence, and the colour is that of its mirror reflection in daylight. They and ε are means over polarisations. The film is free-standing and has that mean ε, and the sunlight is AM1.5G. The sphere is far smaller than the wavelength, and a value for a range is a mean over photon energy.", "r²SCAN misplaces the f levels of La, so the transitions from or to them are unreliable.", "The lowest plasmon is taken as the first energy at which ε₁ rises through zero with an ε₂ under 2, or under 5 if that zero is sharp. The strongest peak of energy loss can lie far higher. Over 8 eV ε₁ often grazes zero, so the plasmon can be many eV wide, and another zero could have counted. Its energy hasn't been tested against measurement."], "values": {"unscreened_plasma_energy_of_free_electrons_eV": 1.36, "polarisation_of_plasmon_and_onset": "none, as they are those of the mean ε", "lowest_plasmon_eV": 12.62, "interband_onset_eV": null, "reflectance_percent": {"450 nm": 43, "550 nm": 43, "633 nm": 46, "650 nm": 47}, "permittivity_at_633_nm": {"ε1": 2.6, "ε2": 15}, "interband_ε2": {"0.5 eV": 47, "0.75 eV": 25, "1 eV": 18, "1.25 eV": 21, "1.5 eV": 21, "2 eV": 14, "3 eV": 12, "5 eV": 7.9}, "colour_CIELAB": {"L*": 72, "a*": 3, "b*": 1, "C*": 3}, "sunlight_absorbed_by_an_opaque_piece_percent": 52, "daylight_through_a_10_nm_film_percent": 33, "width_of_hyperbolic_range_eV": 0.0, "absorption_of_a_small_sphere_in_water_um2_per_um3": {"400 to 700 nm": 16, "700 to 1350 nm": 5.8}, "mean_interband_ε2_from_800_to_2500_nm": 25}, "structure": {"cell": {"a": 9.209, "c": 6.724}, "sites": [["La", "3f", 0.2547, 0, 0], ["La", "3g", 0.7513, 0, 0.5], ["La", "4h", "1/3", "2/3", 0.2776], ["Sn", "3f", 0.6102, 0, 0], ["P", "3g", 0.3734, 0, 0.5]], "relaxed_in": "r²SCAN", "starting_structure": "a guess, made by putting other elements into a known structure and scaling its cell"}, "ground_state": {"method": "r²SCAN", "program": "dft", "energy_above_hull_meV_per_atom": 123, "magnetic_order": "none"}, "notes_on_the_results": {"notes": ["The free electrons' plasma energy is 1.36 eV (1.4 across c and 1.3 along c). The mean ε₁ first rises through zero at 0.70 eV, but with an ε₂ of 29 that is too damped to count as a plasmon. The lowest zero that is sharp, or has little loss, is the plasmon at 12.62 eV.", "The mean ε₂ of the transitions between bands is already over 1 at 0.3 eV, the lowest energy that is looked at, so no onset is given. A clear window, in which it stays under 1 just above the plasmon, is looked for only where the plasmon lies under 5 eV.", "At 633 nm, depending on the polarisation, it reflects 48% across c and 44% along c, a contrast of 4 points.", "The absorption of a small sphere of it in water has no strong, clear peak between 0.5 and 5 eV, but rises to 61 μm² per μm³ by 5 eV. The sphere's plasmon needs ε₁ near −3.5 and a small ε₂.", "From 3.49 eV to 4.66 eV, ε₁ is negative for one polarisation and positive for another, and that is the widest of several such stretches. But to count as hyperbolic it has to be larger in size than ε₂ in both, and no such range is 0.05 eV wide. Within that stretch it comes nearest at 3.60 eV, where ε is 1.0 + 10i across c and −1.2 + 11i along c."]}, "run_times": {"this_property": ["r²SCAN single point with independent-particle optics (16 atoms, 175 k-points, 340 bands, k·p interpolation between the k-points): 4.2 min on 4 vCPUs (AMD EPYC)."]}}